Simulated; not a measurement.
{"formula": "ZnCo2O4", "space_group": "Fd-3m", "property": "spin–orbit splittings at the band edges", "method": {"name": "r²SCAN with spin–orbit coupling", "program": "dft", "known_error": "In our tests on 11 semiconductors with no atom heavier than tellurium, r²SCAN's split-off energies were typically 5% under the measured ones (in Carrier and Wei, arXiv:cond-mat/0403409), while its gaps are usually too narrow, and its spin splittings have had only one test against measurement (Sakano et al., arXiv:1205.3005)."}, "notes": ["The bands, and so the gap, were made self-consistent with spin–orbit coupling, with no atom moved.", "The crystal has an inversion, which with time reversal keeps every level twofold, so no band's spins are split.", "Coordinates of k are in the reciprocal axes of the conventional cell.", "The remaining notes are on the crystal's structure and ground state.", "In a compound of low-spin Fe, Co or Ni without moments, the gap in r²SCAN+U can be too wide as well as too narrow."], "values": {"r²SCAN_gap_without_the_coupling_eV": 1.64, "r²SCAN_gap_with_the_coupling_eV": 1.64, "valence_top_at": "near k = (1, 0.12, 0.13)", "conduction_bottom_at": "near k = (0.92, 0, 0)", "valence_spin_splitting_meV": 0, "valence_spin_splitting_coefficient_α_eV_Å": 0, "conduction_spin_splitting_meV": 0, "conduction_spin_splitting_coefficient_α_eV_Å": 0}, "measured": ["Measured on Zn(CoO2)2 (Fd-3m): band gap 1.3 eV (film, x-ray photoemission and absorption with optical spectroscopy).", "Measured on ZnCo2O4 (Fd-3m): optical gap 2.26 eV (film, optical transmission)."], "structure": {"origin_choice": 2, "cell": {"a": 8.068}, "sites": [["Zn", "8a", 0.125, 0.125, 0.125], ["Co", "16d", 0.5, 0.5, 0.5], ["O", "32e", 0.2638, 0.2638, 0.2638]], "relaxed_in": "r²SCAN+U (U = 2.3 eV on Co)", "starting_structure": "a calculated one from the Materials Project"}, "ground_state": {"method": "r²SCAN+U", "program": "dft", "energy_above_hull_meV_per_atom": 0, "magnetic_order": "none"}, "notes_on_the_results": {"notes": ["Without the coupling, neither edge is a threefold level that lies clear of the other bands, so no split-off energy is given."]}, "run_times": {"this_property": ["r²SCAN single point, 2 runs (14 atoms): 5 s (7×7×7 k-mesh) and 6 s (4×4×4 k-mesh) on 4 vCPUs.", "r²SCAN single point with band energies, 3 runs (14 atoms, 4×4×4 k-mesh): from 3 s (bands at 7 k-points) to 5 s (bands at 34 k-points) on 4 vCPUs (AMD EPYC), summing to 12 s.", "r²SCAN+SOC single point with band energies (14 atoms, 4×4×4 k-mesh, with a search for the band edges over many further k-points): 7 s on 16 vCPUs (AMD EPYC).", "Together these used 3.4 vCPU-minutes."]}}